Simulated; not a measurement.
{"step": "Si–Cl + H₂O → Si–OH + HCl", "site": "a dangling bond on Si, backed by two Si and one O", "place": "1.2 Å into the Si from interface 1, Si(001) under SiO₂", "stack": "SiO₂ on Si(001)", "series": ["water at one passivated site (at H133, a dangling bond on Si, backed by two Si and one O) in a stack of SiO₂ on Si(001), by the passivant", "the step X–Cl + H₂O → X–OH + HCl (X is the site's own atom), at the dangling bonds in a stack of SiO₂ on Si(001)"], "model": "The clean cell has 258 atoms and is 12.2 × 12.2 Å in the plane. It repeats 18 Å of Si and 12 Å of amorphous SiO₂, with no vacuum. In the plane the Si has r²SCAN's lattice constant (a = 5.444 Å). The film is one small, fully bonded network of about 2.3 g/cm³, which stands in for the glass. The channel's atoms with one, two and three bonds to O number 2, 6 and 2 at interface 1, and 4, 5 and 2 at interface 2. The cell is one of 48 networks that were annealed by switching bonds under a model of springs, with six H atoms on chosen sorts of site. The learned potential PET-MAD relaxed the lowest, and r²SCAN chose among eight for a low energy, a clean gap, a small field in the channel and a usual density. The cell was aged until 47 anneals and pushes with PET-MAD proposed nothing that r²SCAN put 0.01 eV lower. r²SCAN then relaxed its atoms and its period. A real interface has many local structures, and this is only one.", "method": "Plane-wave PAW DFT in our DFT code, with waves that fade out about a cutoff of 510 eV and end at 561, the one k-point (¼, ¼, ¼) and 0.01 eV of Gaussian smearing. A model of springs sketched routes for this step, with its possible partners and the sides from which they meet. A learned potential followed those, and proposed 4 routes. The meta-GGA r²SCAN took a single point at each one's top, and relaxed the ends of each, with all atoms free in a fixed lattice. It ran a climbing-image nudged elastic band of five inner images on 2 of them, and the one with about the lowest top is given, with a preference for the named bonds and for low ends. The screened hybrid HSE06 then relaxed that route's ends and band again. The values in the double range-separated hybrid HISS are single points on HSE06's structures. The values in r²SCAN+rVV10 and the GGA RPBE are single points on r²SCAN's structures. The periodic images of each stage's fitted dipole are removed by this study's own model of layered dielectrics. Every functional's start, top and end were solved with a search for lower electronic states. This is one step at one site of one model, and another mechanism can be lower. The energies have no vibrations, tunnelling or temperature.", "known_errors": "Against 10 measured activation energies of H₂'s reaction with dangling bonds and of the H's loss, with zero-point terms, HSE06 was 0.35 eV off on average (16% of their size). That missed our marks, but beat predicting no change between like cases. The others' mean misses were: HISS 0.36 eV (17%), r²SCAN 0.39 eV (18%). At the Si and Ge of a channel, its barriers counted from H₂ in the gas were on average 0.33 eV too low (21%), and its energies to free an H atom 0.48 eV too high (18%). Some of the measured barriers count from H₂ dissolved in the oxide, which could move that first error by 0.1 eV (6%) either way. Those are all in Si, SiGe, SiC or SiO₂, and no other material's, passivant's or step's energy was checked. In 162 cases drawn at random, a wider search from another seed found a top over 0.1 eV lower in r²SCAN for 11, by up to 1.05 eV (65% of its barrier). In 124 cases, VASP's r²SCAN barrier on the same structures differed by 0.01 eV on average (0.9%). A site alone was relaxed once from the clean stack's structure, with no search for lower forms. ", "notes": ["In HSE06 and r²SCAN the program warned that an end may lie above its minimum, which would make the barrier from it too low."], "conventions": "The reaction energy is the end's less the start's. Each is this route's own local minimum, with the reactants or the products side by side, and their lowest form can lie well under it. Atoms keep their numbers in the clean stack, but for added ones and the site's own H, which follow those, and z runs across the layers. Each near atom is given in one periodic image, so a bond may cross the cell's edge. An IAO charge is an atom's charge in our DFT code's intrinsic atomic orbitals.", "bonds_in_HSE06": {"broken": ["Si128–Cl259", "O260–H262"], "formed": ["Si128–O260", "Cl259–H262"]}, "barrier_eV": {"HSE06": 1.29, "HISS": 1.22, "r²SCAN": 1.23, "r²SCAN+rVV10": 1.21, "RPBE": 1.6}, "reverse_barrier_eV": {"HSE06": 0.12, "HISS": 0.09, "r²SCAN": 0.14, "r²SCAN+rVV10": 0.14, "RPBE": 0.13}, "reaction_energy_eV": {"HSE06": 1.17, "HISS": 1.13, "r²SCAN": 1.1, "r²SCAN+rVV10": 1.07, "RPBE": 1.47}, "eV over the neutral passivated site alone and H₂O in the gas": {"start": {"HSE06": -0.34, "HISS": -0.36, "r²SCAN": -0.48, "r²SCAN+rVV10": -0.66, "RPBE": -0.14}, "top": {"HSE06": 0.95, "HISS": 0.86, "r²SCAN": 0.76, "r²SCAN+rVV10": 0.55, "RPBE": 1.47}, "end": {"HSE06": 0.83, "HISS": 0.77, "r²SCAN": 0.62, "r²SCAN+rVV10": 0.42, "RPBE": 1.33}}, "agreement_of_the_functionals": {"spread_of_the_barrier": "0.39 eV, or 30% of HSE06's barrier", "all_give_the_reaction_energy_one_sign": true}, "paths": {"HSE06": {"distance_along_it_angstrom": [0.0, 2.0, 2.92, 5.57, 8.24, 10.06, 12.15], "uncorrected_energy_eV": [0.0, 0.13, 0.19, 0.76, 1.12, 1.29, 1.17], "lengths_angstrom": {"Si128–Cl259": [2.05, 2.05, 2.05, 2.09, 3.16, 3.51, 3.57], "Si128–O260": [4.43, 4.53, 4.14, 2.61, 1.77, 1.64, 1.63], "Cl259–H262": [3.68, 3.53, 3.11, 2.53, 1.92, 1.28, 1.33], "O260–H262": [0.96, 0.96, 0.96, 0.96, 1.0, 2.26, 3.41]}}, "r²SCAN": {"distance_along_it_angstrom": [0.0, 2.29, 4.57, 6.7, 8.72, 10.19, 11.84], "uncorrected_energy_eV": [0.0, 0.23, 0.79, 1.18, 1.23, 1.19, 1.1], "lengths_angstrom": {"Si128–Cl259": [2.05, 2.06, 2.11, 2.96, 3.51, 3.53, 3.55], "Si128–O260": [4.44, 3.83, 2.41, 1.79, 1.64, 1.63, 1.63], "Cl259–H262": [3.72, 2.82, 2.49, 2.04, 1.29, 1.3, 1.33], "O260–H262": [0.97, 0.96, 0.97, 0.99, 2.25, 3.2, 3.42]}}}, "hydrogen's_vibrations_in_r²SCAN": {"moving_atoms_with_all_others_held": ["H262"], "harmonic_modes_per_cm": {"start": [393, 1151, 3653], "top": ["269i", 430, 2802], "end": [606, 791, 2174]}, "zero_point_energy_to_add_eV": {"barrier": {"H": -0.122, "D": -0.086}, "reverse_barrier": {"H": -0.021, "D": -0.015}, "reaction_energy": {"H": -0.101, "D": -0.071}}}, "rates": {"about": "Estimates as (kT/h) exp(−barrier/kT), with any zero-point term above, and with no entropy or tunnelling. They are for atoms that already lie as at that end, so the supply of a reactant isn't in them. A barrier under 0.15 eV has none, nor has a path with no top between its ends, or an end that is held or that lies over a dip. The isotope ratio is from the harmonic partition functions of the modes above. An error of 0.1 eV is a factor of 18 at 125 °C, and of 6 at 400 °C.", "forward at 125 °C": {"log10_per_second": {"HSE06": -1.9, "HISS": -1.0, "r²SCAN": -1.1, "r²SCAN+rVV10": -0.9, "RPBE": -5.8}, "spread_in_decades": 4.9, "rate_over_that_with_D_for_every_moving_H": 3.0}, "forward at 400 °C": {"log10_per_second": {"HSE06": 4.4, "HISS": 4.9, "r²SCAN": 4.9, "r²SCAN+rVV10": 5.0, "RPBE": 2.1}, "spread_in_decades": 2.9, "rate_over_that_with_D_for_every_moving_H": 2.1}}, "electrons_in_HSE06": {"gap of Si, eV": 1.13, "start": {"iao_charges": {"Cl259": -0.28, "O260": -0.79, "H261": 0.41, "H262": 0.4, "Si128": 0.84}}, "top": {"iao_charges": {"Cl259": -0.14, "O260": -0.84, "H261": 0.4, "H262": 0.25, "Si128": 1.05}}, "end": {"iao_charges": {"Cl259": -0.17, "O260": -0.83, "H261": 0.37, "H262": 0.24, "Si128": 1.07}}}, "ends_in_HSE06": {"start": [{"atom": "Cl259", "bonds_angstrom": {"Si128": 2.049}}, {"atom": "O260", "bonds_angstrom": {"H261": 0.96, "H262": 0.962}, "bond_angles_degrees": [105.8]}, {"atom": "H261", "bonds_angstrom": {"O260": 0.96}}, {"atom": "H262", "bonds_angstrom": {"O260": 0.962}}, {"atom": "Si128", "bonds_angstrom": {"O181": 1.625, "Cl259": 2.049, "Si117": 2.315, "Si112": 2.317}, "bond_angles_degrees": [104.9, 106.7, 108.1, 109.0, 111.6, 116.0]}], "end": [{"atom": "Cl259", "bonds_angstrom": {"H262": 1.327}}, {"atom": "O260", "bonds_angstrom": {"H261": 0.962, "Si128": 1.626}, "bond_angles_degrees": [119.5]}, {"atom": "H261", "bonds_angstrom": {"O260": 0.962}}, {"atom": "H262", "bonds_angstrom": {"Cl259": 1.327}}, {"atom": "Si128", "bonds_angstrom": {"O260": 1.626, "O181": 1.631, "Si112": 2.292, "Si117": 2.36}, "bond_angles_degrees": [98.1, 101.8, 108.0, 111.6, 114.1, 122.9]}]}, "near_atoms_in_HSE06_angstrom": {"start": {"H262": [2.98, -2.27, 0.57], "Cl259": [1.27, 0.64, -0.9], "O199": [0.12, -0.75, 2.11], "O260": [3.33, -1.88, 1.37], "O239": [-1.76, -1.74, -0.96], "Si162": [0.51, 0.72, 2.61], "O221": [-0.59, 1.74, 2.0], "H261": [3.06, -0.95, 1.35], "Si128": [1.68, -0.55, -2.52], "O213": [2.01, 1.13, 2.11], "O255": [-0.77, -3.04, 1.07], "Si159": [-0.5, -2.21, 2.44], "Si127": [-2.18, -0.98, -2.35], "O181": [2.16, -1.99, -1.94], "O216": [0.53, 3.47, -0.64], "Si172": [-1.6, -3.21, -0.3], "Si117": [-0.27, -0.88, -3.73], "O232": [-2.95, 2.38, 1.07], "Si145": [-2.05, 2.29, 2.4], "Si124": [-3.08, 1.31, -2.12], "Si148": [-3.99, 1.6, 0.1], "O176": [-4.27, 0.11, 0.71], "Si151": [2.93, 2.48, 2.08], "O256": [4.85, 1.02, -0.91], "O197": [2.76, -4.05, -0.75], "O247": [4.34, 2.24, 1.33], "Si130": [2.67, -3.49, -2.29], "Si112": [3.49, 0.24, -3.72], "Si107": [0.38, -2.73, -5.04], "O243": [2.59, -4.46, 2.99], "H139": [5.71, -0.87, 1.5], "Si158": [3.11, -5.55, -0.25], "H141": [4.76, -2.88, 2.3], "O225": [3.99, -5.52, 1.07], "Si165": [4.08, -4.92, 2.57], "O140": [5.11, -3.69, 2.68]}, "top, those over 0.1 Å from the start": {"H262": [0.0, 0.0, 0.0], "Cl259": [-0.74, 0.91, -0.52], "O199": [0.05, -0.72, 2.05], "O260": [1.92, 0.42, -1.1], "O239": [-1.84, -1.8, -1.0], "O221": [-0.61, 1.82, 2.21], "H261": [2.84, 0.58, -0.84], "Si128": [1.82, -0.5, -2.46], "O216": [0.72, 3.5, -0.69], "Si117": [-0.2, -0.8, -3.62], "Si112": [3.54, 0.21, -3.82], "O243": [2.72, -4.2, 2.93], "H141": [5.6, -3.25, 2.29], "O225": [4.06, -5.44, 1.08], "O140": [5.38, -3.96, 2.9]}, "end, those over 0.1 Å from the start": {"H262": [-1.09, -0.46, -0.38], "Cl259": [-0.75, 0.82, -0.37], "O199": [0.02, -0.72, 2.11], "O260": [1.98, 0.66, -1.32], "O221": [-0.59, 1.86, 2.24], "H261": [1.29, 0.76, -0.66], "Si128": [1.82, -0.46, -2.49], "Si127": [-2.22, -0.99, -2.45], "Si117": [-0.2, -0.81, -3.65], "Si145": [-2.1, 2.35, 2.49], "Si112": [3.56, 0.22, -3.82], "O243": [2.72, -4.2, 2.93], "H141": [5.55, -3.22, 2.24], "O140": [5.38, -3.95, 2.83]}}, "other_routes_in_r²SCAN": ["Its top lies 0.02 eV under the given one's, and in it O260–H262 doesn't change as named."], "run_times": ["r²SCAN relaxation in our DFT code (258 atoms): 66 s on 16 vCPUs (AMD EPYC).", "r²SCAN single point with a search for lower states in our DFT code, 5 runs (258 to 261 atoms): 105 to 332 s each on 16 vCPUs (AMD EPYC, Intel Xeon).", "sketches of the reaction's routes from a model of springs: 4 s on 2 vCPUs (AMD EPYC).", "searches for saddles and their ends with a learned potential, and not DFT (261 atoms): 89 s on one shared H100.", "r²SCAN single point in our DFT code, 4 runs (261 atoms): 39 to 93 s each on 16 vCPUs (AMD EPYC, Intel Xeon).", "r²SCAN relaxation of a reaction's end in our DFT code, 9 runs (258 to 261 atoms): 82 to 343 s each on 16 vCPUs (AMD EPYC, Intel Xeon, Intel Xeon 6975P-C).", "r²SCAN elastic band in our DFT code, 2 runs (261 atoms): 1,595 to 1,688 s each on 16 vCPUs (AMD EPYC, Intel Xeon 6975P-C).", "HSE06 relaxation in our DFT code (258 atoms): 20 s on one H100.", "HSE06 single point with a search for lower states in our DFT code (258 atoms): 34 s on one H200.", "HSE06 relaxation of a reaction's end in our DFT code, 3 runs (258 to 261 atoms): 366 to 546 s each on 16 vCPUs (AMD EPYC 9755, Intel Xeon 6975P-C).", "HSE06 elastic band in our DFT code (261 atoms): 5,686 s on 32 vCPUs (AMD EPYC).", "HSE06 single point with a search for lower states in our DFT code, 4 runs (258 to 261 atoms): 566 to 1,082 s each on 32 vCPUs (AMD EPYC, Intel Xeon).", "HISS single point with a search for lower states in our DFT code, 4 runs (258 to 261 atoms): 845 to 1,247 s each on 32 vCPUs (Intel Xeon).", "HISS single point with a search for lower states in our DFT code (258 atoms): 60 s on one H200.", "RPBE single point with a search for lower states in our DFT code, 5 runs (258 to 261 atoms): 63 to 266 s each on 16 vCPUs (AMD EPYC, Intel Xeon, Intel Xeon 6975P-C, Intel Xeon Platinum 8259CL).", "r²SCAN+rVV10 single point with a search for lower states in our DFT code, 5 runs (258 to 261 atoms): 92 to 141 s each on 16 vCPUs (AMD EPYC).", "r²SCAN displacements of hydrogen in our DFT code, 3 runs (261 atoms): 137 to 286 s each on 16 vCPUs (AMD EPYC, Intel Xeon, Intel Xeon 6975P-C)."]}